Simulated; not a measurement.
{"formula": "BaLaAlO4", "space_group": "P2_1/m", "property": "orbital make-up of the electronic states", "method": {"name": "r²SCAN, with Löwdin's projections of the states", "program": "our DFT code", "known_error": "In our tests on 61 crystals, our DFT code and VASP agreed within 0.05 eV on a centre and 1 point on a share nine times in ten, but another choice of orbitals often changes a share by 10 to 60% of itself, and typically moves a centre by 0.1 eV, or by 0.3 for an early metal's d and 0.7 for a metal's p."}, "notes": ["Our DFT code projects the states on free atoms' orbitals, made orthogonal by Löwdin's method, and our own script averages over energy, so counts and shares are approximate.", "A shell's centre is the mean energy of the middle 80% of its filled states, over all its element's atoms, and its marks are the means around their 10% and 90% points. Its count includes its share of the bonds, so a formally empty shell has one too.", "What a shell has below the lowest energy that is counted, as in the 2s bands of N, O and F, is left out, so its count can be short.", "Energies are from the valence-band top, and states are counted down to −12 eV, or −17 for Ba 5p. A shell may have gaps between its marks, so its centre is a mean and needn't be a level. Weight in a distant band can pull a mark far out, and the centre too.", "The shares of the highest filled and the lowest empty state are means over any states that are degenerate with them. Those within 0.3 eV can differ, since a flatter band nearby can outweigh that state.", "The rest of the states lies in shells that aren't named, such as most elements' outer s, or in no orbital, as between the atoms. Most metals' empty p shells aren't projected on, so their neighbours' counts and shares take in part of that weight.", "The empty d shell of Ba is projected on for the shares, and not for the counts.", "The d shells of Ba and La are wide enough to take in part of the neighbours' states, so their weight in the filled states can be too high.", "The f shell of La is empty in the free atom, so its count is mixed in from other states, and its weight in the filled states depends much on the projection.", "r²SCAN puts the empty f levels of La too low, so their share of the lowest empty states can be too high.", "These states are calculated without spin–orbit coupling, which would split Ba 5p.", "The remaining notes are on the crystal's structure and ground state.", "The gap in r²SCAN is typically 20 to 30% too narrow, by our tests."], "structure": {"cell": {"a": 5.806, "b": 5.826, "c": 7.247, "beta": 108.35}, "sites": [["Ba", "2e", 0.2023, 0.25, 0.4266], ["La", "2e", 0.291, 0.25, 0.9592], ["Al", "2e", 0.7421, 0.25, 0.8152], ["O", "2e", 0.9339, 0.25, 0.6695], ["O", "2e", 0.9304, 0.25, 0.0592], ["O", "4f", 0.4603, 0.5168, 0.2199]], "relaxed_in": "r²SCAN", "starting_structure": "a calculated one from the Alexandria database"}, "values": {"filled_shells": {"Ba 5p": {"electrons_per_atom": 5.9, "centre_eV": -10.7, "lower_mark_eV": -10.9, "upper_mark_eV": -10.1}, "La 5d": {"electrons_per_atom": 1.2, "centre_eV": -1.99, "lower_mark_eV": -3.4, "upper_mark_eV": -0.9}, "La 4f": {"electrons_per_atom": 0.2, "centre_eV": -1.22, "lower_mark_eV": -2.9, "upper_mark_eV": -0.4}, "Al 3p": {"electrons_per_atom": 0.7, "centre_eV": -2.43, "lower_mark_eV": -4.0, "upper_mark_eV": -1.6}, "O 2p": {"electrons_per_atom": 5.1, "centre_eV": -1.46, "lower_mark_eV": -3.1, "upper_mark_eV": -0.4}}, "shares_within_0.3_eV_of_the_valence_band_top_percent": {"O 2p": 92, "Ba 5d": 2, "La 4f": 1, "La 5d": 1, "the rest": 3}, "shares_within_0.3_eV_of_the_conduction_band_bottom_percent": {"La 5d": 41, "Ba 5d": 30, "La 4f": 9, "O 2p": 5, "Al 3p": 1, "the rest": 14}, "shares_of_the_highest_filled_state_percent": {"O 2p": 98, "the rest": 1}, "shares_of_the_lowest_empty_state_percent": {"La 5d": 48, "Ba 5d": 35, "O 2p": 5, "La 4f": 2, "Al 3p": 1, "the rest": 8}}, "ground_state": {"method": "r²SCAN", "program": "our DFT code", "energy_above_hull_meV_per_atom": 96, "magnetic_order": "none"}, "notes_on_the_results": {"notes": ["The highest energy at which Ba 5p holds most of the states is −10.51 eV, and the next band begins 6.55 eV above that.", "The remaining notes are on the crystal's structure and ground state.", "The crystal lies 96 meV per atom above another structure of this formula, one from the Materials Project in space group P2_12_12_1."]}, "run_times": {"this_property": ["Our DFT code, r²SCAN single point with density of states, 2 runs (14 atoms, 100 k-points, 800-point k-mesh for the density of states): 27 to 29 s each on 16 vCPUs (AMD EPYC).", "Of these, the runs added for the analysis of the shells (methods run: r²SCAN) used 7.7 vCPU-minutes.", "Of these, the runs added for the analysis of the band edges (methods run: r²SCAN) used 7.2 vCPU-minutes.", "A calculation may also rest on runs that weren't added for it."]}}